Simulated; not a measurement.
{"formula": "AgAlSbS4", "space_group": "Imma", "property": "electric field gradients and quadrupole couplings", "method": {"name": "r²SCAN", "program": "dft", "known_error": "In our tests on 74 crystals, 83 quadrupole couplings of various elements lay typically 10% from the measured ones, and within 25% four times in five, though small ones can be far off."}, "notes": ["The gradients are for atoms at rest. Vzz is the tensor's principal value of largest size. A coupling is the size of eQVzz/h, for the isotope's tabulated quadrupole moment Q (Stone, IAEA, INDC(NDS)-0833, 2021). A site's number counts its element's sites in the structure's order.", "Spin–orbit coupling is left out, which can move the gradients at and beside Sb. In our tests it moved some heavy elements' by next to nothing, and Bi's in Bi₂Se₃ by over half."], "caution": "Some of these results are doubtful; see the notes after them.", "structure": {"cell": {"a": 7.294, "b": 7.637, "c": 10.599}, "sites": [["Ag", "4e", 0, 0.25, 0.647], ["Al", "4c", 0.25, 0.25, 0.25], ["Sb", "4a", 0, 0, 0], ["S", "8h", 0, 0.0366, 0.2467], ["S", "8i", 0.2498, 0.25, 0.4795]], "relaxed_in": "r²SCAN", "starting_structure": "a calculated one from the Alexandria database"}, "values": {"sites": {"Ag": {"Vzz_1e21_V_per_m2": 5.15, "asymmetry": 0.99}, "Al": {"Vzz_1e21_V_per_m2": -0.24, "asymmetry": 0.86, "isotope": "27Al", "quadrupole_coupling_size_MHz": 0.834, "highest_NQR_line_MHz": 0.226}, "Sb": {"Vzz_1e21_V_per_m2": -2.53, "asymmetry": 0.83, "Vzz_axis": "along c (towards a neighbouring S)", "isotope": "121Sb", "quadrupole_coupling_size_MHz": 33.3, "highest_NQR_line_MHz": 9.06}, "S1": {"Vzz_1e21_V_per_m2": 6.39, "asymmetry": 0.06, "isotope": "33S", "quadrupole_coupling_size_MHz": 10.7, "highest_NQR_line_MHz": 5.36}, "S2": {"Vzz_1e21_V_per_m2": -5.58, "asymmetry": 0.08, "isotope": "33S", "quadrupole_coupling_size_MHz": 9.37, "highest_NQR_line_MHz": 4.69}}}, "ground_state": {"method": "r²SCAN", "program": "dft", "energy_above_hull_meV_per_atom": 68, "magnetic_order": "none"}, "notes_on_the_results": {"notes": ["By Löwdin's projections, Sb's p orbital along the axis of Vzz holds 0.79 electrons, and the two across it 0.78 each on average. These counts move charge from anions to cations, so they compare only between sites with like neighbours, and to about 0.03 electron. In our tests an imbalance of under 0.2 electron followed the gradient poorly.", "At Ag, Al, S1 and S2, a coarser mesh of k-points may change the gradient by up to a quarter, or by 0.04 × 10²¹ V/m² where it is small.", "Where the asymmetry is near 1, Vzz's sign and axis say little."]}, "run_times": {"this_property": ["r²SCAN single point with electric field gradients, 2 runs (14 atoms): 9 s (300 k-points) and 15 s (9×9×9 k-mesh) on 16 vCPUs (AMD EPYC).", "r²SCAN single point (14 atoms, 300 k-points): 11 s on 16 vCPUs (AMD EPYC).", "Together these used 9.3 vCPU-minutes."]}}